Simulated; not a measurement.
{"formula": "AgI", "space_group": "P6_3mc", "property": "relaxed structure and ground state", "method": {"name": "MS2", "program": "VASP 6.6.1", "in_general": "The crystal is relaxed with density functional theory in VASP, a plane-wave PAW code, using MS2, a meta-GGA functional, with spin. DFT starts from a learned potential's guess (PET-MAD or PET-OMat) where that lies near the starting structure, and from the starting structure too where the guess goes far. A few collinear magnetic orders are tried wherever a moment survives, and the relaxation keeps the starting symmetry unless such an order lowers it. All this is at 0 K, for perfectly ordered crystals, without zero-point energy, spin–orbit coupling, a Hubbard U or long-range dispersion forces. VASP gives the energies, forces and stresses, and our own optimiser moves the atoms and the cell, with the stress corrected for the finite cutoff. In our tests, runs on one structure settled in states up to 0.17 eV per atom apart, and volumes were up to 8% too small.", "caveats": ["Spin–orbit coupling, which is left out, may narrow this gap. In our tests on 207 iodides, pooled over methods from PBE and r²SCAN to hybrids and G₀W₀, it took 0.2 eV off the gap in the median, and up to 0.5."]}, "structure": {"cell": {"a": 4.608, "c": 7.517}, "sites": [["Ag", "2b", "1/3", "2/3", 0], ["I", "2b", "1/3", "2/3", 0.3749]], "relaxed_in": "MS2", "starting_structure": "a measured one from the Crystallography Open Database", "before_relaxation": {"space_group": "P6_3mc", "cell": {"a": 4.59, "c": 7.52}, "sites": [["Ag", "2b", "1/3", "2/3", 0], ["I", "2b", "1/3", "2/3", 0.37]]}}, "values": {"volume_Å3_per_atom": 34.56, "density_g_per_cm3": 5.64, "formation_energy_eV_per_atom": -0.148, "band_gap_eV": 1.66, "least_direct_gap_eV": 1.66, "magnetic_order": "none"}, "measured": ["Measured at an unlisted temperature: a = 4.590 Å and c = 7.520 Å (Helmholz, The Journal of Chemical Physics, 1935; COD 1011025). Cells that old were often given in kX units, and so may be 0.2% too short. The relaxed volume is 0.8% larger. In the measured cell, the relaxed fractional coordinates put every atom within 0.02 Å of its measured place."], "notes_on_the_results": {"notes": ["Relaxed AgI: space group P6_3mc, 4 atoms in the primitive cell, 34.56 Å³ per atom, 5.64 g/cm³", "Neighbours: Ag has 4 I at 2.82 Å [AgI₄ tetrahedron]. I has 4 Ag at 2.82 Å.", "Formation energy: −0.148 eV per atom, from fcc Ag (space group Fm-3m) and solid I₂ (space group Cmce).", "Magnetism: no moments survive from a start with parallel spins.", "Band gap (MS2): 1.66 eV, direct, at Γ. Spin–orbit coupling, which is left out, may narrow this gap. In our tests on 207 iodides, pooled over methods from PBE and r²SCAN to hybrids and G₀W₀, it took 0.2 eV off the gap in the median, and up to 0.5."]}, "run_times": {"this_calculation": ["The learned potential PET-MAD, first guess at the structure, which DFT may not use (4 atoms): 11 s on 4 vCPUs (AMD EPYC).", "VASP, MS2 single point, 2 runs (4 atoms): 71 s (48 k-points, spin-polarised, light settings) and 83 s (196 k-points) on 4 vCPUs (AMD EPYC).", "The learned potential PET-OMat, finite-difference Hessian to precondition DFT's relaxation (4 atoms): 8 s on 4 vCPUs (Intel Xeon).", "VASP, MS2 relaxation (4 atoms, 48 k-points, 4 steps): 3.3 min on 4 vCPUs (AMD EPYC).", "VASP, MS2 single point with band energies (4 atoms, 75 k-points, bands at 63 k-points): 4.1 min on 4 vCPUs (AMD EPYC).", "Together these used 41 vCPU-minutes."]}}